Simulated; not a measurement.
{"formula": "WMoCr2", "space_group": "Fm-3m", "property": "Bader charges", "method": {"name": "r²SCAN, with Bader's analysis of the density", "program": "our DFT code", "known_error": "In our tests on over 100 crystals, our DFT code's and VASP's mean charges of an element differed by 0.01 e in the median, and by about 0.3 e at most, in perchlorates, where our DFT code's match a calculation with all the electrons."}, "notes": ["A Bader charge is not an oxidation state: in a salt it's usually smaller, and in an alloy it also counts how the atoms share the space.", "Our own script averages the atoms' charges, and gives any maximum of the density on a bond between two like atoms of a non-metal or metalloid to those atoms.", "Electrons between the atoms, as in an electride, count as an atom's unless the density has a maximum there.", "The values leave out spin–orbit coupling.", "The remaining notes are on the crystal's structure and ground state.", "r²SCAN puts the magnetic metals Cr, Fe and Co too low in energy beside many of their compounds, so one that has been made can seem unstable, most of all where that element is among its competing phases."], "caution": "The crystal's structure or ground state is in some doubt; see the notes after the results.", "values": {"mean_charges_e": {"W": -0.41, "Mo": -0.03, "Cr": 0.22}, "mean_basin_volumes_Å3": {"W": 17.3, "Mo": 15.3, "Cr": 11.0}}, "structure": {"cell": {"a": 6.02}, "sites": [["W", "4a", 0, 0, 0], ["Mo", "4b", 0.5, 0.5, 0.5], ["Cr", "8c", 0.25, 0.25, 0.25]], "relaxed_in": "r²SCAN", "starting_structure": "a calculated one from the Alexandria database"}, "ground_state": {"method": "r²SCAN", "program": "our DFT code", "energy_above_hull_meV_per_atom": 169, "magnetic_order": "ferrimagnetic", "kind_of_order_is_decided_in_this_method": false}, "notes_on_the_results": {"notes": ["The remaining notes are on the crystal's structure and ground state.", "DFT often gives a metal weak moments that the real one lacks, so this one's may not be real."]}, "run_times": {"this_property": ["Our DFT code, r²SCAN single point with Bader charges (4 atoms, 16×16×16 k-mesh, spin-polarised): 50 s on 4 vCPUs (Intel Xeon)."]}}